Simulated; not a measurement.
{"material": "amorphous SiO₂/largely crystalline HfO₂ with an oxide layer of 75% Ce and 25% Tc", "family": "dipole layers between amorphous silica and largely crystalline hafnia", "design": {"dopant": "Ce", "codopant": "Tc", "share": 25}, "added_cations_1e14_per_cm2": {"Ce": 5.44, "Tc": 1.81}, "method": "Learned potentials made this structure. NEP89 quenched the two films, and PET-MAD relaxed them, and then, with every mass set to 25 u, melted the middle of the stack at 5000 K, held it at 3200 K for 4.5 ps, cooled it to 1400 K in 9 ps and then to 100 K, and relaxed it. r²SCAN at 500 eV (PAW, Γ point, dipole correction) then relaxed it for up to 12 steps, towards 0.12 eV/Å. Atoms tagged 0 stayed where the potentials put them, and those tagged 2 moved as one body. The undoped stacks' and crystalline oxides' values were calculated beforehand in the DFT code, with the same PAW files. A threshold shift is the vacuum step of a blank, which is the same stack with a layer of HfO₂, less this stack's. In trials with Tc alone, no chain of bonds joined the silica to the hafnia in 8 of 11 cells. The shift of such a cell is that of two separate faces with the oxide between them, and not of a bonded gate stack.", "check_against_measurements": "This method missed its check: for six elements, differences between mean shifts were 0.32 V off, where 0.25 was allowed and predicting no change gives 0.44. That supports a large change's direction, and not its size. The other quantities are unchecked. No measured shift was compared for Ce. No measured shift was compared for Tc.", "limits": "There is no silicon channel, gate metal or fixed charge, and the layer was put at the interface by hand. The potentials have no explicit long-range electrostatics. PET-MAD's energies favour large dipoles more than r²SCAN's do, so it probably exaggerates differences between layers. The slab's free faces can set its gap. The melt's height is fixed by an assumed volume for each oxide, which the added thickness mostly repeats.", "note": "This is one small glass. Its step scatters from glass to glass by 0.6 to 1.2 V, depending on the layer, so only the mean of many is a prediction. A state's shares are as the DFT code divides it among the atoms, and another division would give other shares.", "zero_of_the_shifts": "The blank only adds HfO₂ to HfO₂, which should shift nothing, yet its vacuum step lies 0.26 ± 0.05 V from that of the stack with no layer, for an unknown cause. So the zero of these shifts is unsure by about that much, and those from the blank were mostly more negative than the measured ones.", "threshold_shift_of_all_cells_V": {"mean": -0.52, "standard_error": 0.061, "cells": 114, "mean_from_the_stack_with_no_layer": -0.253}, "r2SCAN": {"vacuum_step_hafnia_less_silica_eV": -0.544, "slab_gap_eV": 0.645, "highest_filled_state_shares": {"Si": 0.0, "O": 0.95, "Hf": 0.05, "Ce": 0.0, "Tc": 0.0}, "lowest_empty_state_shares": {"Si": 0.0, "O": 0.07, "Hf": 0.0, "Ce": 0.89, "Tc": 0.03}, "threshold_shift_V": -0.308, "largest_force_left_eV_per_angstrom": 0.075, "dopants": {"Ce": {"effective_coordination_number": 5.0, "oxygen_bond_angstrom": 2.242, "share_of_its_oxygens_on_Si": 0.56, "share_of_its_oxygens_on_Hf": 0.44}, "Tc": {"effective_coordination_number": 4.15, "oxygen_bond_angstrom": 1.756, "share_of_its_oxygens_on_Si": 0.11, "share_of_its_oxygens_on_Hf": 0.56}}, "Si_O_Si_bridges": 39, "oxygens_on_one_Si": 19, "O_O_bonds": 0}, "structure_from_the_learned_potentials": {"cell_angstrom": [10.5, 10.5, 30.0], "elements": "Si O Si O O O O O O Si O O O O Si Si O Si O Si O O O O Si O Si Si O O Si O O Si Si Si O O O Si O Si O O O Si Si Si Si O O O O O O O O O O O Si Si O O Si O O Si O O O O O O O Hf Hf O O Hf O O O Hf O O Hf O Hf O O Hf O Hf O O Hf Hf O O Hf O O Hf O O O O Hf Hf Hf O O O O O Hf O Hf O O O O O O O O Hf Hf O O O Hf Hf Hf O O O O O O Hf Hf O Ce Ce O O O O O Ce Ce O O O O Ce O O O O O O Tc Tc O O Ce O O", "tags": "000101000011010100011110011110011111011001010010000110010001110111100011112121111121212121212111112212112121222211122122222112111221221212221222111111111111111111111111111", "positions_angstrom": [[9.522, 5.212, 6.361], [1.116, 10.161, 7.571], [8.882, 2.516, 6.354], [4.19, 8.419, 9.862], [2.77, 6.05, 5.528], [5.925, 2.219, 10.94], [8.828, 3.955, 5.577], [6.67, 3.954, 8.927], [2.35, 8.626, 5.646], [1.227, 9.735, 5.982], [10.251, 5.028, 12.13], [2.559, 9.774, 16.456], [7.623, 1.512, 6.087], [3.499, 6.516, 13.337], [9.323, 7.994, 6.3], [3.408, 4.533, 9.134], [2.025, 3.406, 5.266], [4.542, 7.228, 8.811], [2.175, 1.933, 7.316], [10.427, 9.842, 14.101], [9.056, 9.536, 13.243], [0.189, 1.265, 9.116], [0.392, 0.714, 13.302], [5.944, 7.46, 7.993], [6.15, 8.318, 6.613], [3.092, 2.751, 12.983], [9.288, 5.685, 11.033], [10.439, 8.133, 9.328], [2.708, 0.243, 9.524], [8.635, 5.38, 7.728], [1.447, 2.0, 5.859], [8.544, 1.275, 10.442], [2.628, 0.739, 14.375], [0.951, 2.938, 16.162], [1.69, 1.853, 13.424], [2.803, 9.226, 10.221], [1.71, 0.561, 5.138], [4.187, 3.135, 9.325], [0.945, 8.612, 13.82], [3.375, 7.465, 6.096], [9.518, 6.581, 5.518], [1.182, 5.964, 15.898], [7.717, 8.217, 6.193], [4.473, 5.751, 9.394], [3.365, 7.484, 7.722], [2.111, 4.739, 6.242], [2.979, 0.762, 15.986], [8.258, 4.146, 8.703], [6.875, 0.624, 7.253], [3.033, 4.495, 7.537], [9.944, 7.774, 7.806], [6.742, 9.385, 11.656], [4.75, 6.668, 19.1], [5.924, 9.937, 6.705], [8.842, 2.826, 7.952], [9.664, 9.451, 9.836], [4.935, 7.755, 5.641], [0.576, 4.932, 6.74], [10.242, 9.147, 5.612], [1.515, 8.343, 9.699], [9.238, 0.404, 9.271], [5.726, 2.665, 9.388], [5.98, 1.523, 8.245], [7.825, 6.104, 11.608], [7.007, 5.232, 12.716], [9.017, 4.319, 10.119], [5.027, 3.737, 14.861], [1.67, 0.915, 8.469], [10.326, 1.927, 5.982], [8.086, 10.448, 8.098], [2.276, 4.714, 10.279], [10.303, 9.969, 15.708], [0.941, 2.638, 12.067], [4.71, 6.028, 21.336], [1.374, 4.701, 24.857], [4.973, 5.806, 14.584], [8.379, 6.146, 23.327], [4.84, 5.644, 16.618], [7.94, 7.361, 16.228], [10.299, 3.812, 18.702], [4.739, 8.023, 15.363], [1.469, 6.529, 21.148], [6.622, 2.311, 22.851], [5.807, 9.832, 15.869], [1.367, 2.258, 24.794], [6.628, 4.036, 20.207], [3.122, 3.554, 24.433], [9.389, 7.914, 18.569], [6.624, 3.561, 24.438], [4.169, 3.164, 19.001], [4.877, 9.952, 24.854], [2.945, 2.179, 20.376], [10.12, 7.553, 22.836], [10.131, 7.168, 20.636], [9.964, 0.269, 18.445], [8.339, 0.82, 21.253], [8.291, 1.412, 17.644], [4.891, 10.333, 19.422], [6.627, 10.28, 23.04], [8.38, 9.958, 24.852], [6.892, 2.147, 20.658], [3.127, 5.025, 23.042], [6.981, 8.807, 14.432], [6.443, 5.935, 20.365], [10.123, 10.28, 23.03], [4.996, 1.319, 21.03], [3.122, 2.304, 22.846], [0.118, 9.087, 20.401], [4.877, 0.895, 23.331], [10.127, 8.807, 24.42], [1.374, 0.892, 23.319], [10.115, 2.307, 22.84], [10.062, 5.628, 19.299], [7.284, 6.353, 18.548], [1.383, 3.173, 19.594], [8.375, 2.265, 24.803], [4.877, 6.143, 23.33], [7.046, 2.902, 17.124], [3.128, 8.806, 24.424], [6.637, 7.559, 22.845], [3.13, 7.552, 22.841], [3.129, 10.276, 23.033], [4.871, 4.704, 24.862], [2.883, 9.392, 11.825], [1.39, 1.037, 21.2], [1.376, 7.51, 24.789], [4.479, 8.96, 20.697], [3.348, 7.35, 20.571], [10.153, 0.478, 20.438], [8.386, 7.515, 24.802], [6.626, 5.031, 23.048], [5.438, 4.788, 12.477], [8.374, 0.899, 23.325], [1.376, 6.138, 23.323], [4.035, 7.425, 17.381], [4.87, 2.261, 24.807], [6.695, 0.919, 19.031], [4.882, 7.511, 24.8], [8.376, 4.709, 24.858], [10.125, 5.025, 23.038], [2.487, 7.932, 18.713], [6.632, 8.808, 24.43], [10.122, 3.555, 24.429], [1.378, 9.952, 24.844], [5.064, 3.406, 17.185], [0.694, 9.043, 17.532], [7.495, 0.075, 16.464], [6.846, 6.083, 14.084], [2.468, 6.907, 16.139], [7.673, 1.23, 13.173], [1.179, 4.48, 16.754], [5.438, 2.542, 13.007], [9.304, 2.467, 12.009], [8.274, 6.44, 21.171], [8.909, 2.554, 19.429], [5.175, 9.154, 17.733], [5.574, 0.194, 13.886], [3.015, 8.58, 13.806], [10.093, 2.524, 16.945], [4.564, 0.997, 16.28], [8.972, 4.937, 17.059], [7.714, 3.766, 12.867], [0.935, 2.837, 14.57], [9.949, 6.874, 10.217], [8.682, 6.584, 17.499], [7.247, 9.95, 13.13], [2.232, 2.052, 16.661], [3.144, 0.628, 19.171], [1.913, 4.78, 12.433], [1.178, 5.516, 14.363], [0.036, 6.918, 16.576]]}, "structure_after_r2SCAN": {"cell_angstrom": [10.5, 10.5, 30.0], "elements": "Si O Si O O O O O O Si O O O O Si Si O Si O Si O O O O Si O Si Si O O Si O O Si Si Si O O O Si O Si O O O Si Si Si Si O O O O O O O O O O O Si Si O O Si O O Si O O O O O O O Hf Hf O O Hf O O O Hf O O Hf O Hf O O Hf O Hf O O Hf Hf O O Hf O O Hf O O O O Hf Hf Hf O O O O O Hf O Hf O O O O O O O O Hf Hf O O O Hf Hf Hf O O O O O O Hf Hf O Ce Ce O O O O O Ce Ce O O O O Ce O O O O O O Tc Tc O O Ce O O", "tags": "000101000011010100011110011110011111011001010010000110010001110111100011112121111121212121212111112212112121222211122122222112111221221212221222111111111111111111111111111", "positions_angstrom": [[9.522, 5.212, 6.361], [1.116, 10.161, 7.571], [8.882, 2.516, 6.354], [4.195, 8.42, 9.86], [2.77, 6.05, 5.528], [5.965, 2.202, 10.92], [8.828, 3.955, 5.577], [6.67, 3.954, 8.927], [2.35, 8.626, 5.646], [1.227, 9.735, 5.982], [10.331, 4.896, 12.05], [2.741, 9.592, 16.153], [7.623, 1.512, 6.087], [3.528, 6.447, 13.126], [9.323, 7.994, 6.3], [3.426, 4.532, 9.112], [2.025, 3.406, 5.266], [4.542, 7.228, 8.811], [2.175, 1.933, 7.316], [10.563, 9.761, 13.947], [9.186, 9.421, 13.099], [0.193, 1.256, 9.117], [0.509, 0.614, 13.117], [5.944, 7.46, 7.993], [6.15, 8.318, 6.613], [3.226, 2.624, 12.748], [9.352, 5.655, 11.037], [10.44, 8.129, 9.324], [2.744, 0.253, 9.482], [8.635, 5.38, 7.728], [1.447, 2.0, 5.859], [8.565, 1.304, 10.406], [2.761, 0.637, 14.142], [1.041, 2.808, 15.917], [1.824, 1.731, 13.184], [2.806, 9.241, 10.165], [1.71, 0.561, 5.138], [4.198, 3.137, 9.33], [1.03, 8.491, 13.709], [3.375, 7.465, 6.096], [9.518, 6.581, 5.518], [1.397, 5.832, 15.729], [7.717, 8.217, 6.193], [4.48, 5.751, 9.396], [3.365, 7.484, 7.722], [2.111, 4.739, 6.242], [3.085, 0.636, 15.761], [8.258, 4.146, 8.703], [6.875, 0.624, 7.253], [3.033, 4.495, 7.537], [9.944, 7.774, 7.806], [6.945, 9.464, 11.415], [4.962, 6.836, 18.847], [5.924, 9.937, 6.705], [8.842, 2.826, 7.952], [9.661, 9.442, 9.84], [4.935, 7.755, 5.641], [0.576, 4.932, 6.74], [10.242, 9.147, 5.612], [1.521, 8.352, 9.659], [9.24, 0.393, 9.256], [5.737, 2.664, 9.382], [5.98, 1.523, 8.245], [7.932, 6.088, 11.692], [7.106, 5.175, 12.764], [9.013, 4.315, 10.112], [4.796, 3.743, 14.8], [1.67, 0.915, 8.469], [10.326, 1.927, 5.982], [8.086, 10.448, 8.098], [2.255, 4.726, 10.21], [10.448, 9.979, 15.538], [1.068, 2.519, 11.848], [4.741, 5.989, 20.966], [1.407, 4.717, 24.486], [4.956, 5.754, 14.517], [8.412, 6.162, 22.956], [5.184, 5.681, 16.535], [8.41, 7.448, 15.883], [10.333, 3.805, 18.375], [4.835, 8.01, 15.132], [1.518, 6.518, 20.779], [6.655, 2.326, 22.48], [5.91, 9.823, 15.636], [1.4, 2.273, 24.423], [6.586, 4.076, 19.646], [3.156, 3.569, 24.062], [9.548, 7.956, 18.31], [6.657, 3.576, 24.066], [4.078, 3.274, 18.703], [4.91, 9.967, 24.482], [2.964, 2.215, 20.074], [10.154, 7.569, 22.465], [10.198, 7.18, 20.288], [10.003, 0.298, 18.221], [8.33, 0.814, 20.867], [8.352, 1.412, 17.31], [4.918, 10.392, 19.133], [6.66, 10.296, 22.669], [8.413, 9.974, 24.48], [6.952, 2.227, 20.299], [3.16, 5.04, 22.67], [6.96, 8.69, 14.081], [6.504, 5.979, 20.013], [10.156, 10.295, 22.659], [5.04, 1.376, 20.671], [3.155, 2.319, 22.474], [0.306, 9.094, 20.075], [4.91, 0.91, 22.96], [10.16, 8.822, 24.048], [1.408, 0.907, 22.948], [10.149, 2.323, 22.469], [10.092, 5.647, 18.914], [7.454, 6.381, 18.169], [1.376, 3.191, 19.322], [8.408, 2.281, 24.432], [4.91, 6.158, 22.959], [7.224, 2.853, 16.562], [3.161, 8.821, 24.052], [6.67, 7.574, 22.474], [3.164, 7.567, 22.47], [3.162, 10.292, 22.662], [4.904, 4.719, 24.49], [2.851, 9.441, 11.759], [1.443, 1.041, 20.851], [1.409, 7.526, 24.418], [4.473, 9.023, 20.4], [3.412, 7.371, 20.284], [10.194, 0.445, 20.204], [8.42, 7.53, 24.431], [6.659, 5.046, 22.677], [5.545, 4.743, 12.45], [8.408, 0.914, 22.954], [1.409, 6.153, 22.952], [4.188, 7.446, 17.145], [4.903, 2.276, 24.436], [6.649, 1.107, 18.616], [4.915, 7.526, 24.429], [8.409, 4.724, 24.487], [10.159, 5.04, 22.666], [2.578, 7.873, 18.385], [6.665, 8.824, 24.058], [10.155, 3.57, 24.058], [1.411, 9.967, 24.473], [5.319, 3.47, 17.098], [0.789, 9.099, 17.41], [7.631, -0.018, 16.17], [6.89, 5.964, 14.147], [2.866, 6.49, 15.815], [7.853, 1.154, 13.088], [1.326, 4.33, 16.53], [5.49, 2.5, 12.989], [9.426, 2.495, 11.919], [8.338, 6.438, 20.799], [8.875, 2.62, 19.082], [5.301, 9.184, 17.483], [5.709, 0.194, 13.678], [3.103, 8.502, 13.655], [10.134, 2.47, 16.631], [4.652, 0.956, 16.045], [9.162, 4.927, 16.664], [7.812, 3.709, 12.873], [1.117, 2.781, 14.316], [9.998, 6.854, 10.226], [8.903, 6.553, 17.2], [7.423, 9.913, 12.943], [2.18, 1.788, 16.455], [3.184, 0.66, 18.831], [2.029, 4.702, 12.368], [1.164, 5.483, 14.188], [0.409, 6.879, 16.485]]}, "run_times": ["melt and quench of 2 cells with the learned potential PET-MAD, 64 runs (171 atoms): 2,659 to 7,281 s each on 4 vCPUs (AMD EPYC, Intel Xeon).", "r²SCAN relaxation, 127 runs (171 atoms): 703 to 15,956 s each on 16 vCPUs (AMD EPYC, Intel Xeon).", "HSE06 single point, 4 runs (171 atoms): 905 to 3,491 s each on 16 vCPUs (AMD EPYC, Intel Xeon).", "r²SCAN relaxation, with no result as it passed its time limit: 21,604 s on 16 vCPUs (AMD EPYC)."]}